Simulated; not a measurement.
{"formula": "C12H11F3N6", "space_group": "P-1", "property": "Bader charges", "method": {"name": "r²SCAN+rVV10, with Bader's analysis of the density", "program": "our DFT code", "known_error": "In our tests on over 100 crystals, our DFT code's and VASP's mean charges of an element differed by 0.01 e in the median, and by about 0.3 e at most, in perchlorates, where our DFT code's match a calculation with all the electrons."}, "notes": ["Sites are numbered by element in the order of the structure's list, and are given only where an element's atoms differ by 0.05 e or more.", "A Bader charge is not an oxidation state: in a salt it's usually smaller, and in an alloy it also counts how the atoms share the space.", "Our own script averages the atoms' charges, and gives any maximum of the density on a bond between two like atoms of a non-metal or metalloid to those atoms.", "The remaining notes are on the crystal's structure and ground state.", "In a crystal of molecules, the gap in r²SCAN+rVV10 was typically 35 to 45% narrower than by G₀W₀ in our tests."], "structure": {"cell": {"a": 8.33, "b": 8.706, "c": 10.106, "alpha": 87, "beta": 78.03, "gamma": 67.63}, "sites": [["C", "2i", 0.0145, 0.2272, 0.1857], ["C", "2i", 0.0189, 0.2275, 0.3244], ["C", "2i", 0.072, 0.1475, 0.76], ["C", "2i", 0.1082, 0.3058, 0.7451], ["C", "2i", 0.1002, 0.662, 0.5703], ["C", "2i", 0.1089, 0.6607, 0.885], ["C", "2i", 0.2345, 0.0218, 0.2247], ["C", "2i", 0.3192, 0.9092, 0.8276], ["C", "2i", 0.3258, 0.9282, 0.6079], ["C", "2i", 0.3918, 0.8618, 0.2013], ["C", "2i", 0.413, 0.346, 0.1682], ["C", "2i", 0.4676, 0.7918, 0.628], ["H", "2i", 0.0071, 0.8589, 0.3115], ["H", "2i", 0.018, 0.5882, 0.2371], ["H", "2i", 0.0014, 0.1383, 0.8618], ["H", "2i", 0.18, 0.3135, 0.6433], ["H", "2i", 0.1842, 0.3137, 0.8184], ["H", "2i", 0.2775, 0.9394, 0.9348], ["H", "2i", 0.2788, 0.9807, 0.5174], ["H", "2i", 0.3273, 0.2963, 0.1325], ["H", "2i", 0.3352, 0.4472, 0.2415], ["H", "2i", 0.4298, 0.3016, 0.4409], ["H", "2i", 0.4851, 0.3902, 0.0827], ["N", "2i", 0.154, 0.0936, 0.1231], ["N", "2i", 0.1613, 0.0945, 0.3475], ["N", "2i", 0.1982, 0.5726, 0.4829], ["N", "2i", 0.2107, 0.5699, 0.9436], ["N", "2i", 0.2356, -0.0014, 0.7336], ["N", "2i", 0.461, 0.7826, 0.7652], ["F", "2i", 0.3479, 0.7346, 0.1727], ["F", "2i", 0.4677, 0.8205, 0.3093], ["F", "2i", 0.4834, 0.1313, 0.9054]], "relaxed_in": "r²SCAN+rVV10", "starting_structure": "a measured one from the Crystallography Open Database"}, "values": {"mean_charges_e": {"C": 0.71, "H": 0.1, "N": -1.27, "F": -0.68}, "charges_of_unlike_sites_e": {"C1": 0.61, "C2": 0.62, "C3": 0.35, "C4": -0.01, "C5": 0.94, "C6": 0.93, "C7": 1.11, "C8": 1.06, "C9": 0.38, "C10": 1.86, "C11": 0.31, "C12": 0.39, "H1": 0.06, "H2": 0.03, "H3": 0.06, "H4": 0.03, "H5": 0.05, "H6": 0.22, "H7": 0.21, "H8": 0.08, "H9": 0.1, "H10": 0.17, "H11": 0.1, "N1": -1.21, "N2": -1.2, "N3": -1.27, "N4": -1.26, "N5": -1.34, "N6": -1.34}, "mean_basin_volumes_Å3": {"C": 8.9, "H": 6.2, "N": 17.0, "F": 15.0}}, "ground_state": {"method": "r²SCAN+rVV10", "program": "our DFT code", "energy_above_hull_meV_per_atom": 324, "magnetic_order": "none"}, "notes_on_the_results": {"notes": ["The basins leave out 3% of the cell, where the density is under 0.001 electrons per bohr³.", "The remaining notes are on the crystal's structure and ground state.", "Its volume ends 6% smaller than in the measured structure from which it began. The calculation leaves out thermal and zero-point expansion."]}, "run_times": {"this_property": ["Our DFT code, r²SCAN+rVV10 single point with Bader charges (64 atoms, 75 k-points): 97 s on 16 vCPUs (Intel Xeon)."]}}